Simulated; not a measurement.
{"material": "P2₁/c MoO₂(100) on Imma BaAg₂(011)", "family": "joints between two conductors", "design": {"substrate": "BaAg2", "film": "MoO2", "fit": 1}, "method": "One abrupt interface between two stoichiometric slabs in vacuum, at 0 K, with the film strained to the substrate. Indices are on the axes of each space group's standard setting. Each crystal was relaxed beforehand in r²SCAN+rVV10 in VASP. The learned potential PET-MAD ranked its faces and endings, and with D3 chose the arrangement, and but for magnetic metals and some other magnets set the film's thinning and inner displacements and each slab's far face, which DFT holds as they are. r²SCAN+rVV10 in our DFT code (PAW, 480 eV, dipole correction) relaxed up to 6 Å on each side of the interface, and the same atoms of each slab alone, for up to three pairs of endings. The values are those of the pair with the highest work of separation less the cost of its two cuts, which is the potential's less what the bare slabs gain in DFT.", "check_against_measurements": {"summary": "The works were compared with published values for 30 pairs. The 6 pairs of solid elements, whose values rest on estimated surface energies, were 0.27 J/m² off (root mean square), but the 24 of a metal on a carbide, nitride or boride, mostly measured as liquid drops and then raised by 28% (the median by which the solid metals' calculated surface energies exceed their liquids' measured surface tensions), were 1.3 J/m² too high on average, and their differences hardly beat predicting none (1.15 against 1.26 J/m²). The work functions of 41 faces, nearly all of elements, were 0.31 eV off, and 0.11 eV too low on average. Works between other compounds, and the distance, are unchecked. About a fifth of the library was added after this comparison: most of its magnets, ordered alloys and semimetals, every crystal of over 24 atoms, and those with Pr, Nd or a noble gas.", "properties": {"work of separation": {"bar": "missed, with an error in a change of 1.18 J/m², against a bar of 0.45 and 1.44 for predicting no change", "least_change_taken_as_resolved": "1.45 J/m²"}, "contact potential": {"bar": "missed, with an error in a change of 0.41 eV, against a bar of 0.30 and 0.82 for predicting no change", "least_change_taken_as_resolved": "0.45 eV"}}}, "warnings": ["MoO₂ is taken to have no magnetic order, and so has no spin here, whether or not r²SCAN would give it a moment.", "Nothing tests how far the two crystals would react in time, or whether this interface could be grown. Other faces, endings or oxygen contents can give very different values."], "substrate": {"formula": "BaAg2", "space_group": "Imma", "lattice_lengths_A": [4.95, 7.989, 8.359], "face": "(011)", "cells_in_the_ending": 1, "outer_planes_before_relaxing": "BaAg, Ag at 1.1 Å, Ag at 2.3 Å", "on_the_relaxed_bare_face": "each element's outermost atom lies at a depth of 0.0 Å for Ba and 0.4 Å for Ag", "bare_work_function_eV": 2.3}, "film": {"formula": "MoO2", "space_group": "P2_1/c", "lattice_lengths_A": [5.534, 4.865, 5.636], "face": "(100)", "cells_in_the_ending": 1, "outer_planes_before_relaxing": "O₂, Mo₂ at 0.8 Å, O₂ at 1.3 Å, O₂ at 2.4 Å", "on_the_relaxed_bare_face": "each element's outermost atom lies at a depth of 0.0 Å for O and 0.7 Å for Mo", "note": "The lattice lengths are the unstrained crystal's, and the bare levels the strained film's.", "bare_work_function_eV": 4.36}, "fit": "2 cells of MoO₂(100) on 2 of BaAg₂(011), with [010] along [100], in 57.2 Å² and 96 atoms; the film is strained by +2.6% and +1.7% in the plane and −1.5% along its normal", "values": {"work_of_separation_J_per_m2": 1.21, "shortest_distance_across_A": 2.47, "contact_potential_eV": 2.07}, "standard_errors": {}, "definitions": {"work_of_separation_J_per_m2": "The energy to part the interface into two relaxed slabs, with the film still strained.", "shortest_distance_across_A": "The shortest distance between an atom of the substrate and one of the film.", "contact_potential_eV": "The film's work function less the substrate's, on the bare faces that join."}, "search": ["the learned potential PET-MAD, with D3's dispersion, relaxed 32 placings, and has a work of separation of 1.18 J/m² for this one", "BaAg₂ ends, before relaxing and in one cell of its face, in BaAg, Ag at 1.1 Å, Ag at 2.3 Å", "MoO₂ ends, before relaxing and in one cell of its face, in O₂, Mo₂ at 0.8 Å, O₂ at 1.3 Å, O₂ at 2.4 Å"], "other_endings": [], "bonding": "shortest distance across 2.47 Å (O–Ag, the film's atom first); contacts within 1.17 times their covalent radii and 0.7 Å of both atoms' shortest: O–Ag 1.7 per nm² at 2.47 Å, O–Ba 8.7 per nm² at 2.57–3.07 Å, Mo–Ag 1.7 per nm² at 3.14 Å, Mo–Ba 1.7 per nm² at 3.25 Å", "structure": {"cell_A": [[4.95, 0.0, 0.0], [0.0, 11.563, 0.0], [0.0, 0.0, 38.4]], "symbols": "Ba Ag Ag Ag Ag Ba Ba Ag Ag Ag Ag Ba Ba Ag Ag Ag Ag Ba Ba Ag Ag Ag Ag Ba O O Mo Mo O O O O Mo Mo O O O O Mo Mo O O O O Mo Mo O O O O Mo Mo O O O O Mo Mo O O O O Mo Mo O O O O Mo Mo O O O O Mo Mo O O O O Mo Mo O O O O Mo Mo O O O O Mo Mo O O", "substrate_atoms": 24, "positions_from_the_learned_potential_A": [[0.0, 2.18, 7.04], [0.0, 5.67, 7.47], [2.48, 4.56, 8.09], [2.48, 2.04, 9.4], [0.0, 0.98, 10.38], [4.95, 4.42, 10.5], [2.51, 1.88, 12.84], [2.4, 5.38, 12.91], [4.83, 4.26, 13.88], [0.06, 1.6, 15.13], [2.61, 0.68, 16.03], [2.16, 4.11, 16.2], [2.48, 7.97, 7.04], [2.48, 11.45, 7.47], [0.0, 10.34, 8.09], [0.0, 7.82, 9.4], [2.48, 6.76, 10.38], [2.47, 10.2, 10.5], [4.9, 7.74, 12.85], [0.06, 11.12, 12.96], [2.56, 10.14, 14.06], [2.41, 7.49, 15.07], [4.82, 6.48, 15.99], [0.47, 9.8, 16.8], [4.45, 1.06, 31.36], [4.64, 9.73, 31.36], [3.49, 2.67, 30.66], [0.66, 11.34, 30.66], [1.95, 1.32, 30.21], [2.2, 9.99, 30.21], [4.69, 10.94, 29.06], [4.41, 2.26, 29.05], [3.23, 9.63, 28.52], [0.92, 0.96, 28.52], [2.3, 11.32, 27.79], [1.85, 2.65, 27.79], [4.3, 9.7, 26.75], [4.79, 1.02, 26.75], [3.35, 11.41, 25.98], [0.79, 2.73, 25.98], [1.94, 10.08, 25.43], [2.2, 1.4, 25.43], [4.68, 2.32, 24.36], [4.41, 10.99, 24.36], [3.27, 1.0, 23.81], [0.88, 9.67, 23.81], [2.31, 2.71, 23.05], [1.83, 11.39, 23.02], [4.33, 1.05, 22.0], [4.79, 9.74, 21.98], [3.41, 2.73, 21.34], [0.77, 11.42, 21.25], [1.98, 1.43, 20.71], [2.21, 10.13, 20.74], [4.65, 11.06, 19.44], [4.52, 2.39, 19.61], [3.17, 9.66, 19.18], [0.99, 1.04, 19.14], [2.1, 11.25, 18.22], [2.1, 2.63, 18.34], [4.45, 6.84, 31.36], [4.64, 3.95, 31.36], [3.49, 8.45, 30.66], [0.66, 5.56, 30.66], [1.95, 7.1, 30.21], [2.2, 4.21, 30.21], [4.69, 5.16, 29.06], [4.41, 8.04, 29.05], [3.23, 3.85, 28.52], [0.92, 6.74, 28.52], [2.3, 5.54, 27.79], [1.85, 8.43, 27.79], [4.3, 3.92, 26.75], [4.79, 6.81, 26.75], [3.35, 5.63, 25.98], [0.79, 8.51, 25.98], [1.94, 4.29, 25.43], [2.2, 7.19, 25.43], [4.68, 8.1, 24.36], [4.41, 5.21, 24.36], [3.27, 6.78, 23.81], [0.88, 3.89, 23.81], [2.31, 8.49, 23.03], [1.83, 5.61, 23.03], [4.33, 6.84, 21.98], [4.81, 3.97, 22.01], [3.38, 8.51, 21.28], [0.79, 5.66, 21.26], [1.94, 7.24, 20.67], [2.23, 4.34, 20.74], [4.7, 5.25, 19.54], [4.46, 8.19, 19.48], [3.28, 3.88, 19.24], [1.0, 6.75, 19.07], [2.23, 5.48, 18.37], [2.02, 8.43, 18.29]], "relaxed_positions_A": [[0.0, 2.18, 7.04], [0.0, 5.67, 7.47], [2.48, 4.56, 8.09], [2.48, 2.04, 9.4], [0.0, 0.98, 10.38], [4.95, 4.42, 10.5], [2.5, 1.88, 12.85], [2.37, 5.39, 12.9], [4.78, 4.28, 13.9], [0.03, 1.61, 15.19], [2.56, 0.73, 16.04], [2.1, 4.15, 16.19], [2.48, 7.97, 7.04], [2.48, 11.45, 7.47], [0.0, 10.34, 8.09], [0.0, 7.82, 9.4], [2.48, 6.76, 10.38], [2.47, 10.2, 10.5], [4.89, 7.73, 12.92], [0.06, 11.13, 12.98], [2.56, 10.15, 14.07], [2.38, 7.5, 15.15], [4.76, 6.49, 16.15], [0.48, 9.81, 16.75], [4.49, 1.06, 31.31], [4.68, 9.73, 31.31], [3.52, 2.67, 30.61], [0.69, 11.34, 30.61], [1.98, 1.32, 30.15], [2.23, 9.99, 30.16], [4.72, 10.94, 29.0], [4.44, 2.26, 29.0], [3.26, 9.63, 28.46], [0.95, 0.95, 28.46], [2.33, 11.32, 27.74], [1.88, 2.65, 27.74], [4.34, 9.7, 26.7], [4.82, 1.02, 26.69], [3.39, 11.41, 25.93], [0.83, 2.73, 25.93], [1.98, 10.07, 25.38], [2.23, 1.4, 25.37], [4.72, 2.32, 24.31], [4.44, 10.99, 24.31], [3.3, 1.0, 23.76], [0.91, 9.67, 23.76], [2.35, 2.71, 23.02], [1.85, 11.39, 23.0], [4.35, 1.06, 21.95], [4.82, 9.74, 21.94], [3.44, 2.75, 21.28], [0.8, 11.43, 21.22], [2.01, 1.43, 20.69], [2.23, 10.13, 20.71], [4.68, 11.05, 19.46], [4.54, 2.38, 19.59], [3.19, 9.68, 19.15], [1.01, 1.07, 19.12], [2.12, 11.26, 18.24], [2.12, 2.64, 18.33], [4.49, 6.84, 31.31], [4.68, 3.95, 31.31], [3.52, 8.45, 30.61], [0.69, 5.55, 30.61], [1.98, 7.1, 30.15], [2.23, 4.21, 30.16], [4.72, 5.15, 29.0], [4.44, 8.04, 29.0], [3.26, 3.85, 28.46], [0.95, 6.74, 28.46], [2.33, 5.54, 27.74], [1.88, 8.43, 27.74], [4.34, 3.91, 26.7], [4.82, 6.8, 26.69], [3.39, 5.62, 25.93], [0.83, 8.51, 25.93], [1.98, 4.29, 25.38], [2.23, 7.18, 25.37], [4.72, 8.1, 24.31], [4.44, 5.21, 24.31], [3.3, 6.78, 23.76], [0.91, 3.89, 23.76], [2.35, 8.49, 23.0], [1.86, 5.61, 23.01], [4.35, 6.85, 21.94], [4.84, 3.97, 21.97], [3.41, 8.52, 21.23], [0.82, 5.66, 21.23], [1.98, 7.23, 20.66], [2.26, 4.34, 20.72], [4.73, 5.23, 19.54], [4.47, 8.16, 19.5], [3.3, 3.9, 19.2], [1.01, 6.76, 19.04], [2.24, 5.5, 18.36], [2.02, 8.45, 18.29]], "largest_force_eV_per_A": 0.059}, "run_times": ["structure search with the learned potential PET-MAD and D3 (96 atoms): 228 s on 16 vCPUs (AMD EPYC).", "r²SCAN+rVV10 relaxation of a slab in our DFT code, 2 runs (72 to 96 atoms): 76 to 272 s each on 16 vCPUs (AMD EPYC).", "r²SCAN+rVV10 single point of a slab in our DFT code, 2 runs (72 to 96 atoms): 106 to 305 s each on 16 vCPUs (AMD EPYC, Intel Xeon).", "r²SCAN+rVV10 relaxation of a slab in our DFT code (24 atoms): 32 s on 16 vCPUs (AMD EPYC).", "r²SCAN+rVV10 single point of a slab in our DFT code (24 atoms): 100 s on 16 vCPUs (AMD EPYC)."]}